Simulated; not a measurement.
{"formula": "Ba2CuGe2O7", "space_group": "P-42_1m", "property": "Bader charges", "method": {"name": "r²SCAN, with Bader's analysis of the density", "program": "our DFT code", "known_error": "In our tests on over 100 crystals, our DFT code's and VASP's mean charges of an element differed by 0.01 e in the median, and by about 0.3 e at most, in perchlorates, where our DFT code's match a calculation with all the electrons."}, "notes": ["Sites are numbered by element in the order of the structure's list, and are given only where an element's atoms differ by 0.05 e or more.", "A Bader charge is not an oxidation state: in a salt it's usually smaller, and in an alloy it also counts how the atoms share the space.", "Our own script averages the atoms' charges, and gives any maximum of the density on a bond between two like atoms of a non-metal or metalloid to those atoms.", "The remaining notes are on the crystal's structure and ground state.", "r²SCAN can choose the wrong magnetic order, or give one to a crystal that really has none."], "caution": "The crystal's structure or ground state is in some doubt; see the notes after the results.", "values": {"mean_charges_e": {"Ba": 1.65, "Cu": 1.21, "Ge": 2.4, "O": -1.33}, "charges_of_unlike_sites_e": {"O1": -1.37, "O2": -1.36, "O3": -1.31}, "mean_basin_volumes_Å3": {"Ba": 25.3, "Cu": 12.3, "Ge": 8.3, "O": 16.5}}, "structure": {"cell": {"a": 8.513, "c": 5.418}, "sites": [["Ba", "4e", 0.1664, 0.6664, 0.4922], ["Cu", "2a", 0, 0, 0], ["Ge", "4e", 0.3615, 0.8615, 0.0226], ["O", "2c", 0, 0.5, 0.8497], ["O", "4e", 0.3667, 0.8667, 0.7045], ["O", "8f", 0.0816, 0.1856, 0.8355]], "relaxed_in": "r²SCAN", "starting_structure": "a calculated one from the Materials Project"}, "ground_state": {"method": "r²SCAN", "program": "our DFT code", "energy_above_hull_meV_per_atom": 29, "magnetic_order": "antiferromagnetic"}, "notes_on_the_results": {"notes": ["The remaining notes are on the crystal's structure and ground state.", "In rougher runs, whose k-points may differ, another magnetic order has nearly the lowest one's energy, and a gap in r²SCAN that is about 0.3 eV narrower.", "Without a U, the gap in r²SCAN of a compound with moments on an open d shell can be several times too narrow."]}, "run_times": {"this_property": ["Our DFT code, r²SCAN single point with Bader charges (24 atoms, 90 k-points, spin-polarised): 42 s on 16 vCPUs (AMD EPYC)."]}}